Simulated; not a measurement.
{"formula": "Ni3Ir", "space_group": "P6_3/mmc", "property": "plasma frequency and Fermi velocity", "method": {"name": "r²SCAN", "program": "The DFT code and BoltzTraP2 26.3.1", "known_error": "In our tests on 28 metals, its plasma frequencies missed the measured ones by 13% in the median and were mostly too high, most of all in the magnets Fe and FeSn, at 1.7 and 2.6 times the measured."}, "notes": ["BoltzTraP2 interpolated the bands from 444 irreducible k-points. The sums over the Fermi surface are at 300 K, without spin–orbit coupling. The plasma frequency is Drude's, unscreened. All electrons are taken to have one mean free path λ, which isn't calculated. Correlations that make electrons heavier are left out.", "These are the figures of the magnetic order that is given, and can change much with that order.", "The remaining notes are on the crystal's structure and ground state.", "The magnetic orders were compared without spin–orbit coupling, which is strong on Ir, and can change which is lowest.", "r²SCAN can give a metal moments that are too large, or that the real one lacks, and can choose the wrong order."], "structure": {"cell": {"a": 5.092, "c": 4.147}, "sites": [["Ni", "6h", 0.8351, 0.6702, 0.25], ["Ir", "2c", "1/3", "2/3", 0.25]], "relaxed_in": "r²SCAN", "starting_structure": "a calculated one from the Alexandria database"}, "values": {"plasma_frequency_eV": 5.21, "rms_fermi_velocity_1e5_m_per_s": 2.99, "resistivity_times_mean_free_path_1e-16_ohm_m2": 7.38, "lowest_plasma_frequency_eV": 5.03, "highest_plasma_frequency_eV": 5.55, "resistivity_times_mean_free_path_along_best_axis_1e-16_ohm_m2": 6.23, "resistivity_times_mean_free_path_along_worst_axis_1e-16_ohm_m2": 8.12, "spin_polarisation_of_current_percent": 39}, "ground_state": {"method": "r²SCAN", "program": "dft", "energy_above_hull_meV_per_atom": 54, "magnetic_order": "ferromagnetic"}, "notes_on_the_results": {"notes": ["The plasma frequency is 5.03 eV in the ab plane and 5.55 along c, with a root mean square of 5.21.", "The resistivity times λ is 8.12 × 10⁻¹⁶ Ω m² in the ab plane and 6.23 along c, with a harmonic mean of 7.38.", "The mean plasma frequency is 4.35 eV for the majority spin and 2.87 eV for the minority spin, which add in squares. In these sums the two spins have 0.16 and 1.19 states per eV and atom, with root-mean-square velocities of 7.29 and 1.76 × 10⁵ m/s. With one relaxation time, the current's spin polarisation is 39%, in favour of the majority spin.", "The remaining notes are on the crystal's structure and ground state.", "Another structure of this formula, one from Alexandria in space group Pnma, lies 39 meV per atom below the crystal."]}, "run_times": {"this_property": ["r²SCAN single point with band energies, 5 runs (8 atoms, 1,200 k-points, spin-polarised): from 11 s (bands at 72 k-points) to 23 s (bands at 320 k-points) on 16 vCPUs, summing to 90 s.", "BoltzTraP2, band interpolation and Boltzmann transport, 3 runs (8 atoms): from 24 s (19 bands, 72 irreducible k-points) to 32 s (20 bands, 444 irreducible k-points) on 4 vCPUs (Intel Xeon), summing to 83 s.", "Together these used 30 vCPU-minutes."]}}